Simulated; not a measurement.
{"material": "amorphous SiO₂/largely crystalline HfO₂ with an oxide layer of 75% Be and 25% Ga", "family": "dipole layers between amorphous silica and largely crystalline hafnia", "design": {"dopant": "Ga", "codopant": "Be", "share": 75}, "added_cations_1e14_per_cm2": {"Be": 5.44, "Ga": 1.81}, "method": "Learned potentials made this structure. NEP89 quenched the two films, and PET-MAD relaxed them, and then, with every mass set to 25 u, melted the middle of the stack at 5000 K, held it at 3200 K for 4.5 ps, cooled it to 1400 K in 9 ps and then to 100 K, and relaxed it. r²SCAN at 500 eV (PAW, Γ point, dipole correction) then relaxed it for up to 12 steps, towards 0.12 eV/Å. Atoms tagged 0 stayed where the potentials put them, and those tagged 2 moved as one body. The undoped stacks' and crystalline oxides' values were calculated beforehand in the DFT code, with the same PAW files. A threshold shift is the vacuum step of a blank, which is the same stack with a layer of HfO₂, less this stack's.", "check_against_measurements": "This method missed its check: for six elements, differences between mean shifts were 0.32 V off, where 0.25 was allowed and predicting no change gives 0.44. That supports a large change's direction, and not its size. The other quantities are unchecked. No measured shift was compared for Be. No measured shift was compared for Ga.", "limits": "There is no silicon channel, gate metal or fixed charge, and the layer was put at the interface by hand. The potentials have no explicit long-range electrostatics. PET-MAD's energies favour large dipoles more than r²SCAN's do, so it probably exaggerates differences between layers. The slab's free faces can set its gap. The melt's height is fixed by an assumed volume for each oxide, which the added thickness mostly repeats.", "note": "This is one small glass. Its step scatters from glass to glass by 0.6 to 1.2 V, depending on the layer, so only the mean of many is a prediction. A state's shares are as the DFT code divides it among the atoms, and another division would give other shares.", "zero_of_the_shifts": "The blank only adds HfO₂ to HfO₂, which should shift nothing, yet its vacuum step lies 0.26 ± 0.05 V from that of the stack with no layer, for an unknown cause. So the zero of these shifts is unsure by about that much, and those from the blank were mostly more negative than the measured ones.", "threshold_shift_of_all_cells_V": {"mean": 0.144, "standard_error": 0.078, "cells": 127, "mean_from_the_stack_with_no_layer": 0.412}, "r2SCAN": {"vacuum_step_hafnia_less_silica_eV": -2.424, "slab_gap_eV": 3.896, "highest_filled_state_shares": {"O": 0.95, "Si": 0.03, "Hf": 0.0, "Be": 0.02, "Ga": 0.0}, "lowest_empty_state_shares": {"O": 0.41, "Si": 0.0, "Hf": 0.56, "Be": 0.0, "Ga": 0.03}, "threshold_shift_V": 0.747, "largest_force_left_eV_per_angstrom": 0.11, "dopants": {"Be": {"effective_coordination_number": 3.2, "oxygen_bond_angstrom": 1.59, "share_of_its_oxygens_on_Si": 0.25, "share_of_its_oxygens_on_Hf": 0.75}, "Ga": {"effective_coordination_number": 3.86, "oxygen_bond_angstrom": 1.858, "share_of_its_oxygens_on_Si": 0.25, "share_of_its_oxygens_on_Hf": 0.62}}, "Si_O_Si_bridges": 41, "oxygens_on_one_Si": 14, "O_O_bonds": 0}, "structure_from_the_learned_potentials": {"cell_angstrom": [10.5, 10.5, 28.0], "elements": "O O O O Si O O Si Si Si O O Si O O O O Si Si O O O O O Si Si O Si O O O O O Si Si Si O Si Si Si Si O O O O O O Si O O O O O O O O O O Si Si Si O O Si O O Si O O O Si O O O Hf O O Hf O O O Hf O O Hf O Hf Hf O O O O Hf Hf Hf O O O Hf Hf O O O O O O O Hf Hf Hf Hf O O Hf Hf O O O O Hf O O Hf Hf O Hf O Hf O O O Hf O O O O O O Hf O O O O O O Be Be O Be Ga Ga Be Be O O O O O O Be O", "tags": "01001011111001110110111010011010100000000111001001101010000100000110111021211212122221222112111221122222221111111222111112112112121212122222121111111111111111111", "positions_angstrom": [[6.782, 2.084, 7.538], [10.386, 7.704, 10.408], [2.41, 1.189, 8.335], [6.141, 0.869, 5.298], [1.116, 6.891, 11.183], [6.708, 7.78, 6.567], [5.223, 7.568, 11.945], [4.21, 3.136, 15.732], [10.223, 4.784, 9.793], [6.852, 7.452, 12.258], [2.978, 2.746, 12.268], [4.824, 8.987, 5.419], [7.979, 6.825, 6.985], [5.572, 2.834, 11.879], [4.795, 6.134, 9.843], [0.979, 5.377, 10.637], [10.348, 5.186, 8.22], [2.45, 0.419, 9.748], [8.861, 7.207, 9.909], [9.706, 1.882, 7.94], [9.362, 0.865, 10.367], [2.757, 10.484, 13.054], [8.866, 5.596, 10.182], [5.014, 4.557, 7.735], [6.288, 1.362, 11.685], [10.426, 5.354, 6.605], [1.465, 5.712, 6.153], [10.454, 1.869, 11.053], [2.107, 9.373, 9.365], [2.702, 5.34, 8.43], [10.147, 3.268, 10.29], [10.083, 3.88, 6.048], [7.558, 1.449, 12.717], [9.359, 0.531, 8.775], [7.016, 2.098, 5.925], [4.957, 0.007, 6.026], [5.346, 5.989, 5.476], [6.513, 0.741, 8.395], [1.21, 9.049, 8.058], [5.143, 7.518, 6.086], [9.977, 2.309, 6.394], [7.716, 7.792, 10.905], [1.094, 8.705, 14.666], [0.115, 2.021, 12.667], [9.336, 6.486, 6.109], [7.905, 10.429, 8.414], [3.804, 0.418, 10.542], [2.366, 6.455, 7.303], [0.948, 1.643, 6.059], [5.35, 0.195, 12.474], [6.372, 1.093, 10.048], [7.331, 5.355, 7.174], [0.906, 6.988, 12.762], [8.602, 1.874, 5.585], [3.938, 3.624, 9.995], [1.222, 7.476, 7.849], [6.362, 3.542, 5.525], [3.753, 7.246, 6.949], [2.174, 0.802, 6.739], [4.17, 6.546, 11.289], [5.979, 4.816, 6.455], [10.334, 9.829, 8.334], [5.356, 10.391, 7.624], [4.13, 4.898, 9.051], [1.809, 9.721, 6.711], [2.718, 7.242, 11.051], [4.161, 3.576, 11.602], [3.577, 0.885, 5.919], [7.049, 8.537, 13.426], [4.133, 5.133, 12.144], [1.014, 7.076, 14.363], [8.545, 7.534, 8.304], [7.567, 5.596, 20.875], [2.281, 4.234, 18.806], [2.315, 6.715, 21.172], [2.332, 6.924, 19.027], [2.521, 1.787, 19.018], [9.317, 1.463, 21.173], [9.654, 9.56, 18.37], [7.565, 8.122, 20.683], [0.473, 6.552, 17.231], [4.065, 4.131, 22.272], [4.057, 2.874, 20.689], [5.816, 8.087, 22.635], [2.315, 1.466, 21.173], [9.268, 4.057, 18.091], [5.817, 6.713, 21.167], [4.065, 9.38, 22.27], [2.318, 5.281, 22.702], [1.984, 9.326, 18.089], [2.385, 6.468, 15.076], [0.562, 8.121, 20.686], [9.54, 4.984, 16.183], [2.569, 0.6, 17.278], [2.25, 5.568, 17.188], [5.819, 5.279, 22.695], [0.564, 2.872, 20.691], [2.845, 2.907, 14.919], [6.049, 0.471, 17.211], [5.816, 1.464, 21.172], [9.316, 2.836, 22.643], [2.313, 8.088, 22.641], [5.816, 0.028, 22.698], [2.317, 0.03, 22.7], [4.065, 0.349, 20.88], [7.565, 2.872, 20.688], [10.203, 6.253, 14.837], [8.105, 1.531, 14.676], [7.566, 2.901, 18.548], [0.53, 3.049, 18.457], [3.929, 8.245, 18.577], [6.227, 4.29, 18.316], [6.84, 9.27, 17.83], [0.565, 9.377, 22.27], [7.566, 9.376, 22.269], [9.316, 0.026, 22.7], [0.878, 4.065, 16.653], [0.591, 1.275, 17.469], [4.028, 4.453, 16.729], [6.762, 4.993, 14.466], [9.184, 7.111, 19.084], [7.566, 0.347, 20.881], [1.929, 1.766, 13.544], [5.679, 5.813, 17.242], [9.315, 8.085, 22.638], [0.499, 7.992, 18.58], [9.663, 0.409, 14.938], [7.567, 4.13, 22.268], [6.094, 1.488, 19.011], [9.315, 5.279, 22.697], [8.514, 3.672, 14.906], [0.566, 4.128, 22.275], [7.596, 1.826, 16.815], [5.815, 2.839, 22.64], [3.88, 7.052, 16.971], [0.566, 0.345, 20.88], [0.568, 5.594, 20.882], [2.314, 2.838, 22.645], [9.318, 6.713, 21.168], [4.057, 8.124, 20.686], [9.322, 1.666, 19.099], [4.065, 5.598, 20.881], [5.59, 6.99, 18.927], [5.324, 6.239, 15.134], [7.162, 5.949, 12.81], [9.931, 0.551, 18.203], [3.88, 0.101, 11.978], [7.547, 5.698, 16.277], [0.434, 10.091, 15.061], [5.662, 9.547, 13.991], [8.077, 8.59, 18.877], [3.957, 7.179, 15.229], [3.268, 3.151, 19.3], [6.46, 0.257, 15.168], [4.314, 1.767, 16.662], [1.903, 0.316, 15.341], [4.294, 9.998, 17.715], [4.045, 8.757, 14.657], [1.347, 1.168, 10.65], [2.643, 9.558, 14.371], [5.583, 3.399, 14.89]]}, "structure_after_r2SCAN": {"cell_angstrom": [10.5, 10.5, 28.0], "elements": "O O O O Si O O Si Si Si O O Si O O O O Si Si O O O O O Si Si O Si O O O O O Si Si Si O Si Si Si Si O O O O O O Si O O O O O O O O O O Si Si Si O O Si O O Si O O O Si O O O Hf O O Hf O O O Hf O O Hf O Hf Hf O O O O Hf Hf Hf O O O Hf Hf O O O O O O O Hf Hf Hf Hf O O Hf Hf O O O O Hf O O Hf Hf O Hf O Hf O O O Hf O O O O O O Hf O O O O O O Be Be O Be Ga Ga Be Be O O O O O O Be O", "tags": "01001011111001110110111010011010100000000111001001101010000100000110111021211212122221222112111221122222221111111222111112112112121212122222121111111111111111111", "positions_angstrom": [[6.782, 2.084, 7.538], [10.399, 7.744, 10.311], [2.41, 1.189, 8.335], [6.141, 0.869, 5.298], [1.12, 6.94, 11.088], [6.708, 7.78, 6.567], [5.2, 7.729, 11.807], [3.928, 3.404, 15.624], [10.184, 4.825, 9.788], [6.814, 7.61, 12.184], [3.024, 2.862, 12.302], [4.824, 8.987, 5.419], [7.979, 6.825, 6.985], [5.612, 2.936, 11.846], [4.83, 6.144, 9.798], [0.94, 5.397, 10.651], [10.348, 5.186, 8.22], [2.423, 0.448, 9.749], [8.86, 7.26, 9.896], [9.706, 1.882, 7.94], [9.369, 0.859, 10.365], [2.69, 10.632, 12.974], [8.846, 5.655, 10.199], [5.014, 4.557, 7.735], [6.265, 1.439, 11.635], [10.426, 5.354, 6.605], [1.465, 5.712, 6.153], [10.418, 1.922, 11.006], [2.074, 9.398, 9.39], [2.702, 5.34, 8.43], [10.086, 3.299, 10.238], [10.083, 3.88, 6.048], [7.542, 1.519, 12.647], [9.359, 0.531, 8.775], [7.016, 2.098, 5.925], [4.957, 0.007, 6.026], [5.346, 5.989, 5.476], [6.513, 0.741, 8.395], [1.21, 9.049, 8.058], [5.143, 7.518, 6.086], [9.977, 2.309, 6.394], [7.754, 7.929, 10.886], [0.934, 8.892, 14.536], [0.024, 2.128, 12.62], [9.336, 6.486, 6.109], [7.905, 10.429, 8.414], [3.796, 0.476, 10.498], [2.366, 6.455, 7.303], [0.948, 1.643, 6.059], [5.295, 0.32, 12.436], [6.357, 1.135, 10.023], [7.331, 5.355, 7.174], [0.894, 7.167, 12.645], [8.602, 1.874, 5.585], [3.916, 3.652, 10.013], [1.222, 7.476, 7.849], [6.362, 3.542, 5.525], [3.753, 7.246, 6.949], [2.174, 0.802, 6.739], [4.197, 6.626, 11.209], [5.979, 4.816, 6.455], [10.334, 9.829, 8.334], [5.356, 10.391, 7.624], [4.13, 4.898, 9.051], [1.809, 9.721, 6.711], [2.725, 7.24, 10.948], [4.195, 3.671, 11.606], [3.577, 0.885, 5.919], [6.963, 8.664, 13.39], [4.21, 5.24, 12.126], [0.842, 7.27, 14.23], [8.545, 7.534, 8.304], [7.278, 5.921, 20.69], [1.992, 4.552, 18.68], [2.026, 7.04, 20.987], [2.051, 7.238, 18.851], [2.237, 2.108, 18.844], [9.028, 1.789, 20.988], [9.358, 9.865, 18.17], [7.276, 8.447, 20.498], [0.216, 6.866, 17.045], [3.776, 4.457, 22.087], [3.768, 3.2, 20.504], [5.526, 8.413, 22.45], [2.026, 1.792, 20.988], [8.999, 4.35, 17.927], [5.528, 7.039, 20.982], [3.776, 9.706, 22.085], [2.029, 5.606, 22.517], [1.712, 9.628, 17.922], [2.187, 6.653, 14.969], [0.273, 8.447, 20.501], [9.285, 5.244, 16.0], [2.312, 0.897, 17.12], [1.987, 5.857, 17.048], [5.53, 5.605, 22.511], [0.274, 3.198, 20.506], [2.525, 3.132, 14.888], [5.78, 0.742, 17.06], [5.527, 1.789, 20.987], [9.027, 3.162, 22.459], [2.024, 8.414, 22.456], [5.526, 0.353, 22.514], [2.027, 0.355, 22.515], [3.776, 0.674, 20.695], [7.276, 3.197, 20.503], [10.0, 6.47, 14.64], [7.953, 1.692, 14.604], [7.303, 3.189, 18.369], [0.26, 3.342, 18.281], [3.668, 8.529, 18.395], [5.954, 4.563, 18.158], [6.53, 9.52, 17.659], [0.276, 9.702, 22.086], [7.277, 9.702, 22.084], [9.027, 0.352, 22.515], [0.617, 4.36, 16.508], [0.328, 1.572, 17.283], [3.766, 4.718, 16.617], [6.517, 5.167, 14.324], [8.907, 7.404, 18.9], [7.277, 0.672, 20.697], [1.834, 1.904, 13.452], [5.448, 6.092, 17.09], [9.026, 8.41, 22.453], [0.223, 8.307, 18.382], [9.474, 0.554, 14.909], [7.278, 4.455, 22.083], [5.825, 1.783, 18.843], [9.026, 5.604, 22.513], [8.268, 3.881, 14.781], [0.277, 4.454, 22.09], [7.368, 2.064, 16.684], [5.526, 3.165, 22.455], [3.65, 7.316, 16.822], [0.277, 0.671, 20.696], [0.279, 5.919, 20.697], [2.025, 3.164, 22.46], [9.029, 7.038, 20.984], [3.768, 8.449, 20.501], [9.055, 1.957, 18.919], [3.776, 5.923, 20.696], [5.331, 7.281, 18.777], [5.098, 6.445, 14.995], [7.066, 6.094, 12.71], [9.642, 0.856, 17.983], [3.836, 0.227, 11.941], [7.305, 5.932, 16.12], [0.264, 10.262, 14.931], [5.552, 9.659, 13.924], [7.796, 8.87, 18.679], [3.755, 7.374, 15.099], [2.99, 3.467, 19.118], [6.28, 0.45, 15.061], [4.073, 2.036, 16.543], [1.715, 0.503, 15.198], [4.018, 10.284, 17.557], [3.894, 8.914, 14.544], [1.352, 1.259, 10.664], [2.51, 9.71, 14.246], [5.275, 3.622, 14.749]]}, "run_times": ["melt and quench of 2 cells with the learned potential PET-MAD, 64 runs (161 atoms): 1,880 to 5,848 s each on 4 vCPUs (AMD EPYC, Intel Xeon).", "r²SCAN relaxation, 127 runs (161 atoms): 128 to 845 s each on 16 vCPUs (AMD EPYC, Intel Xeon).", "HSE06 single point, 4 runs (161 atoms): 317 to 617 s each on 16 vCPUs (AMD EPYC)."]}